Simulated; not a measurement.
{"formula": "Zr3SbS8", "space_group": "R-3m", "property": "Bader charges", "method": {"name": "r²SCAN+rVV10, with Bader's analysis of the density", "program": "our DFT code", "known_error": "In our tests on over 100 crystals, our DFT code's and VASP's mean charges of an element differed by 0.01 e in the median, and by about 0.3 e at most, in perchlorates, where our DFT code's match a calculation with all the electrons."}, "notes": ["Sites are numbered by element in the order of the structure's list, and are given only where an element's atoms differ by 0.05 e or more.", "A Bader charge is not an oxidation state: in a salt it's usually smaller, and in an alloy it also counts how the atoms share the space.", "Our own script averages the atoms' charges, and gives any maximum of the density on a bond between two like atoms of a non-metal or metalloid to those atoms.", "Electrons between the atoms, as in an electride, count as an atom's unless the density has a maximum there.", "The values leave out spin–orbit coupling."], "structure": {"cell": {"a": 7.419, "c": 17.821}, "sites": [["Zr", "9d", 0.5, 0, 0.5], ["Sb", "3b", 0, 0, 0.5], ["S", "6c", 0, 0, 0.2468], ["S", "18h", 0.1656, 0.8344, 0.086]], "relaxed_in": "r²SCAN+rVV10", "starting_structure": "a calculated one from the Alexandria database"}, "values": {"mean_charges_e": {"Zr": 2.19, "Sb": 1.54, "S": -1.02}, "charges_of_unlike_sites_e": {"S1": -1.11, "S2": -0.99}, "mean_basin_volumes_Å3": {"Zr": 12.4, "Sb": 16.3, "S": 28.7}}, "ground_state": {"method": "r²SCAN+rVV10", "program": "our DFT code", "energy_above_hull_meV_per_atom": 57, "magnetic_order": "none"}, "notes_on_the_results": {"notes": ["The remaining notes are on the crystal's structure and ground state.", "The crystal's relaxation began in space group C2/m with 12 atoms in the primitive cell, and ended within 0.03 Å of the higher symmetry of space group R-3m.", "The ground state's Fermi level lies about 0.4 eV below a gap of about 0.5 eV, with 1 hole between them for every 12 atoms."]}, "run_times": {"this_property": ["Our DFT code, r²SCAN+rVV10 single point with Bader charges (12 atoms, 7×7×7 k-mesh): 19 s on 16 vCPUs (AMD EPYC)."]}}